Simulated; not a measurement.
{"formula": "WO3", "space_group": "Pbcn", "property": "relaxed structure and formation energy", "method": {"name": "r²SCAN", "program": "our DFT code", "known_error": "On oxides and halides in our tests, it missed measured formation enthalpies by 0.07 eV per atom and volumes by 1% on average. Its competing phases and elements may have used one too. Put on one zero, their energies agreed within 0.13 meV per atom in nine of ten, but about one magnetic run in fifty ended in another state."}, "notes": ["A learned potential took the relaxation's first steps, and DFT finished it. No distortion of lower symmetry was looked for, except any that an order of spins or orbitals brings, so the crystal may be unstable against one.", "The values with spin–orbit coupling rest on a further run, with no atom moved. All the others leave it out. In our tests on six compounds, our DFT code and VASP differed by 0.01 eV per atom on average in the coupling's effect on the formation energy.", "The hull is built from a list of measured and predicted phases of these elements, in the same method. Most of those were relaxed by a learned potential and then loosely by DFT, which in a few left the potential's cell as it was.", "In our tests the cohesive energies of 22 transition metals missed by 0.4 eV per atom on average, and a compound carries its elements' errors in proportion.", "A label such as O1 counts that element's sites, in the structure's order.", "The formation energy is relative to bcc W and O₂ molecules.", "The gap in r²SCAN is typically 20 to 30% too narrow, by our tests."], "structure": {"cell": {"a": 7.338, "b": 7.769, "c": 7.58}, "sites": [["W", "8d", 0.2482, 0.2181, 0.0279], ["O", "8d", 0.0004, 0.2206, 0.9655], ["O", "8d", 0.2144, 0.2424, 0.2594], ["O", "8d", 0.2181, 0.4948, 0.0122]], "relaxed_in": "r²SCAN", "before_relaxation": {"source": "a calculated one from the Materials Project", "space_group": "Pbcn", "cell": {"a": 7.366, "b": 7.747, "c": 7.576}, "sites": [["W", "8d", 0.2481, 0.2204, 0.0261], ["O", "8d", 0.0005, 0.2199, 0.9626], ["O", "8d", 0.2116, 0.2426, 0.2595], ["O", "8d", 0.2176, 0.4943, 0.0113]]}}, "values": {"formation_energy_eV_per_atom": -2.313, "energy_above_hull_meV_per_atom": 0, "cohesive_energy_eV_per_atom": 6.44, "band_gap_eV": 2.01, "gap_is_direct": true, "least_direct_gap_eV": 2.01, "density_g_per_cm3": 7.13, "volume_Å3_per_atom": 13.5, "magnetic_order": "none", "formation_energy_with_spin_orbit_eV_per_atom": -2.298, "band_gap_with_spin_orbit_eV": 1.94, "least_direct_gap_with_spin_orbit_eV": 1.94, "dimensions_of_bonding": 3, "is_polar": false, "nearest_neighbours_Å": {"W–O": 1.76}, "neighbours": {"W": "6 O at 1.76 to 2.16 Å [WO₆ octahedron, uneven bonds, angles 79 to 101°]", "O1": "2 W at 1.88 and 1.91 Å (159° apart)", "O2": "2 W at 1.78 and 2.08 Å (164° apart)", "O3": "2 W at 1.76 and 2.16 Å (164° apart)"}, "shortest_distances_of_other_pairs_Å": {"W–W": 3.73}, "lowest_mixture_of_other_formulas": [{"formula": "W25O73", "space_group": "P2/c", "share_of_atoms": 0.98, "formation_energy_eV_per_atom": -2.31, "structure_is_from": "the Materials Project"}, {"formula": "O2", "space_group": "C2/m", "share_of_atoms": 0.02, "formation_energy_eV_per_atom": -0.028, "structure_is_from": "the Materials Project"}], "energy_above_that_mixture_meV_per_atom": -48}, "measured": ["Measured at an unlisted temperature, in space group P2_1/c: a = 7.306 Å, b = 7.540 Å, c = 10.527 Å and β = 133.06° (Loopstra and Rietveld, Acta Crystallographica B 25, 1420, 1969; COD 2106382). The relaxed volume is 2.0% larger. The relaxed crystal is more symmetric than the measured one: its cell's shape differs by strains of up to 0.9%, and its atoms are displaced by up to 0.21 Å.", "The measured enthalpy of formation is −2.183 eV per atom, at room temperature, for the crystal whose published structure has space group P2_1/c (quoted by Friedrich et al., arXiv:1811.08952, 2018).", "The measured optical gap is 2.75 eV, taking the transition as indirect, at an unstated temperature, from a Tauc plot of photocurrent, on a nanoporous film, for the crystal whose published structure has space group P2_1/c (Syrek et al., ACS Applied Materials & Interfaces, 2024).", "The measured heat capacity is 18.45 J/(K·mol of atoms), at 298 K, for the crystal whose published structure has space group P2_1/c (quoted by the CRC Handbook of Chemistry and Physics, 2000).", "The measured standard entropy is 18.98 J/(K·mol of atoms), at 298 K, for the crystal whose published structure has space group P2_1/c (quoted by the CRC Handbook of Chemistry and Physics, 2000).", "A measured enthalpy of formation is usually for about 298 K, and from the elements in their standard states. It includes zero-point motion and the heat that the compound and its elements take up from 0 K, which a calculated formation energy leaves out.", "Measured on WO3 (monoclinic, P21/c): band gap 2.8 eV.", "Measured on WO3 (P21/c): band gap 2.8 eV (n-type).", "Measured on WO3 (P21/c): band gap 2.76 eV.", "Measured on WO3 (P21/c): cohesive energy 2439.8 kJ/mol (enthalpy of atomisation at 298.15 K).", "Measured on WO3 (P21/c): cohesive energy 2439.8 kJ/mol (atomisation enthalpy at 298 K).", "Measured: density 7.16 g/cm³ (rhombic).", "Measured: density 7160 kg/m³ (orthorhombic, 298 K).", "Measured on WO3 (P21/c): formation enthalpy -842.9 kJ/mol.", "Measured on WO3 (P21/c): formation enthalpy -200 kcal/mol.", "Measured on WO3 (P21/c): formation enthalpy -2.184 eV/atom.", "Measured on WO3 (P21/c): smallest direct gap 3.5 eV (direct optical gap, photoelectrochemical).", "Measured on WO3 (P21/c): volume 13.24 Å³/atom (diffraction)."], "notes_on_the_results": {"notes": ["Through its 6 O, W shares corners with 6 W (W–O–W 159 to 164°).", "The strongest bonds, judged by their lengths, form a three-dimensional network, which would be layers without the W–O bonds of 2.16 Å or more.", "Another structure of this formula, a measured one (COD 2106293) in space group P-1, is level with the crystal, and has nearly the same volume.", "The relaxed crystal is itself among the listed phases, one from the Materials Project, and the Materials Project or the COD lists a sample in its space group.", "No moments survive from a start with parallel spins.", "The band gap is direct, at Γ."]}, "run_times": {"relaxation_and_ground_state": ["The learned potential PET-MAD, first guess at the structure, which DFT may not use (32 atoms): 11 s on 4 vCPUs (Intel Xeon).", "Our DFT code, r²SCAN single point, 2 runs (32 atoms, 3×3×3 k-mesh): 7 s and 21 s (spin-polarised) on 4 vCPUs (AMD EPYC).", "Our DFT code, r²SCAN single point (32 atoms, 96 k-points): 10 s on 16 vCPUs (AMD EPYC).", "Our DFT code, r²SCAN relaxation (32 atoms, 3×3×3 k-mesh, 7 steps): 9 s on 16 vCPUs (AMD EPYC).", "Our DFT code, r²SCAN single point with band energies (32 atoms, 3×3×3 k-mesh, bands at 35 k-points): 8 s on 16 vCPUs (AMD EPYC).", "Our DFT code, r²SCAN single point with band energies (32 atoms, 3×3×3 k-mesh, bands at 4 k-points): 8 s on 4 vCPUs (AMD EPYC).", "Our DFT code, r²SCAN+SOC single point with band energies (32 atoms, 3×3×3 k-mesh, bands at 11 k-points): 22 s on 16 vCPUs (AMD EPYC).", "Together these used 16 vCPU-minutes."]}}